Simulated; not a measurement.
{"material": "amorphous SiO₂/largely crystalline HfO₂ with an oxide layer of 75% Pb and 25% Th", "family": "dipole layers between amorphous silica and largely crystalline hafnia", "design": {"dopant": "Pb", "codopant": "Th", "share": 25}, "added_cations_1e14_per_cm2": {"Pb": 5.44, "Th": 1.81}, "method": "Learned potentials made this structure. NEP89 quenched the two films, and PET-MAD relaxed them, and then, with every mass set to 25 u, melted the middle of the stack at 5000 K, held it at 3200 K for 4.5 ps, cooled it to 1400 K in 9 ps and then to 100 K, and relaxed it. r²SCAN at 500 eV (PAW, Γ point, dipole correction) then relaxed it for up to 12 steps, towards 0.12 eV/Å. Atoms tagged 0 stayed where the potentials put them, and those tagged 2 moved as one body. The undoped stacks' and crystalline oxides' values were calculated beforehand in the DFT code, with the same PAW files. A threshold shift is the vacuum step of a blank, which is the same stack with a layer of HfO₂, less this stack's.", "check_against_measurements": "This method missed its check: for six elements, differences between mean shifts were 0.32 V off, where 0.25 was allowed and predicting no change gives 0.44. That supports a large change's direction, and not its size. The other quantities are unchecked. No measured shift was compared for Pb. No measured shift was compared for Th.", "limits": "There is no silicon channel, gate metal or fixed charge, and the layer was put at the interface by hand. The potentials have no explicit long-range electrostatics. PET-MAD's energies favour large dipoles more than r²SCAN's do, so it probably exaggerates differences between layers. The slab's free faces can set its gap. The melt's height is fixed by an assumed volume for each oxide, which the added thickness mostly repeats.", "note": "This is one small glass. Its step scatters from glass to glass by 0.6 to 1.2 V, depending on the layer, so only the mean of many is a prediction. A state's shares are as the DFT code divides it among the atoms, and another division would give other shares.", "zero_of_the_shifts": "The blank only adds HfO₂ to HfO₂, which should shift nothing, yet its vacuum step lies 0.26 ± 0.05 V from that of the stack with no layer, for an unknown cause. So the zero of these shifts is unsure by about that much, and those from the blank were mostly more negative than the measured ones.", "threshold_shift_of_all_cells_V": {"mean": -0.705, "standard_error": 0.078, "cells": 128, "mean_from_the_stack_with_no_layer": -0.44}, "r2SCAN": {"vacuum_step_hafnia_less_silica_eV": -1.704, "slab_gap_eV": 3.418, "highest_filled_state_shares": {"O": 0.79, "Si": 0.01, "Hf": 0.03, "Pb": 0.17, "Th": 0.0}, "lowest_empty_state_shares": {"O": 0.37, "Si": 0.02, "Hf": 0.01, "Pb": 0.6, "Th": 0.0}, "threshold_shift_V": -0.24, "largest_force_left_eV_per_angstrom": 0.084, "dopants": {"Pb": {"effective_coordination_number": 3.28, "oxygen_bond_angstrom": 2.317, "share_of_its_oxygens_on_Si": 0.44, "share_of_its_oxygens_on_Hf": 0.72}, "Th": {"effective_coordination_number": 6.18, "oxygen_bond_angstrom": 2.386, "share_of_its_oxygens_on_Si": 0.29, "share_of_its_oxygens_on_Hf": 0.71}}, "Si_O_Si_bridges": 41, "oxygens_on_one_Si": 14, "O_O_bonds": 0}, "structure_from_the_learned_potentials": {"cell_angstrom": [10.5, 10.5, 30.0], "elements": "O O O O O Si Si O Si Si Si Si O O O O O O Si O O O Si O Si Si O Si Si O O O O O O Si O O O O Si O O O O Si Si Si O O O Si Si Si O O O O O O O Si O O O Si O O Si Si O O Hf Hf O Hf Hf O Hf O O O O O Hf O O O O Hf O O Hf Hf Hf Hf Hf O Hf O O Hf Hf O O O O O O O O Hf O O Hf O Hf O O O O O Hf O O Hf O O O O O Hf O O O O Hf O Hf O O O Hf O O Pb O Pb O Th O Pb O Pb O Pb Pb O O O O Th", "tags": "111000101010110100111100010011000101110011101011010100111101110001110000212121122211121111122121111122212111222222222221211111122122211121121222111111111111111111", "positions_angstrom": [[7.382, 0.784, 9.946], [1.264, 7.903, 9.836], [9.795, 8.92, 13.27], [3.056, 2.138, 5.475], [9.836, 2.84, 7.768], [6.588, 8.017, 8.725], [0.251, 7.982, 14.272], [6.633, 6.939, 7.52], [2.799, 8.248, 9.534], [5.746, 5.693, 7.032], [5.431, 2.412, 13.566], [9.728, 3.36, 6.214], [9.137, 9.582, 10.735], [2.083, 1.75, 14.466], [7.892, 8.933, 8.57], [3.932, 9.846, 13.128], [4.562, 0.267, 6.642], [6.863, 2.815, 7.708], [6.216, 6.93, 11.706], [2.106, 2.092, 11.824], [6.239, 1.793, 12.292], [6.524, 7.089, 10.053], [1.737, 2.535, 6.309], [1.404, 1.349, 7.385], [3.181, 6.99, 6.888], [0.596, 6.462, 10.117], [0.522, 5.616, 8.717], [4.098, 9.515, 7.509], [10.078, 9.888, 12.015], [5.935, 8.463, 12.141], [2.936, 9.624, 8.661], [5.341, 8.984, 8.398], [10.031, 4.957, 6.339], [1.134, 10.064, 11.423], [1.696, 6.51, 6.487], [0.891, 1.19, 11.33], [3.676, 8.345, 10.87], [2.932, 6.171, 13.577], [3.284, 7.019, 8.523], [5.412, 4.876, 8.394], [4.589, 9.342, 11.784], [0.524, 1.749, 9.863], [5.561, 2.66, 9.989], [1.871, 3.975, 7.077], [3.971, 3.236, 13.208], [6.883, 3.196, 6.113], [1.581, 5.663, 12.913], [2.372, 2.763, 13.271], [3.531, 8.483, 6.386], [1.427, 4.086, 13.39], [0.426, 2.668, 5.353], [3.715, 5.211, 17.398], [5.512, 3.273, 8.508], [0.095, 1.511, 8.34], [9.584, 6.664, 10.528], [7.611, 6.182, 12.137], [1.456, 5.688, 11.278], [0.334, 6.519, 13.522], [6.562, 4.777, 5.984], [3.934, 3.855, 18.362], [10.02, 1.048, 12.267], [8.481, 10.201, 9.391], [9.449, 0.382, 8.243], [4.343, 6.039, 6.308], [8.344, 2.953, 5.505], [6.061, 1.298, 10.757], [4.997, 0.092, 10.796], [5.082, 5.873, 12.029], [0.892, 5.282, 7.179], [4.426, 1.811, 6.266], [4.299, 2.592, 7.689], [5.72, 2.302, 5.418], [7.367, 1.966, 24.217], [0.377, 1.985, 20.61], [2.114, 0.822, 24.636], [0.108, 9.002, 20.351], [3.866, 1.972, 24.216], [6.031, 7.857, 20.14], [5.576, 9.423, 18.743], [2.111, 6.076, 24.644], [0.363, 3.225, 22.638], [9.114, 8.515, 24.586], [5.599, 5.329, 21.03], [2.17, 5.3, 21.055], [4.183, 1.52, 20.92], [5.618, 0.822, 24.64], [9.052, 10.256, 21.037], [7.103, 0.338, 18.835], [4.655, 9.938, 16.94], [7.419, 1.069, 20.616], [9.928, 8.678, 18.434], [0.361, 5.751, 22.83], [3.862, 7.226, 24.214], [2.421, 10.295, 18.558], [9.114, 9.883, 23.108], [5.769, 4.286, 19.256], [7.498, 6.642, 20.804], [3.71, 8.685, 19.162], [8.977, 3.866, 18.606], [0.441, 3.661, 19.609], [9.112, 6.074, 24.647], [0.363, 1.968, 24.217], [5.615, 9.887, 23.111], [5.618, 10.434, 21.065], [5.614, 6.078, 24.644], [1.989, 9.645, 21.005], [2.304, 1.995, 20.841], [2.293, 5.96, 17.472], [7.366, 0.5, 22.819], [5.613, 3.264, 24.591], [9.115, 3.26, 24.6], [2.113, 9.889, 23.108], [2.11, 8.517, 24.58], [0.363, 8.477, 22.627], [7.364, 7.223, 24.216], [0.363, 0.504, 22.822], [9.113, 4.633, 23.125], [7.373, 3.223, 22.638], [5.61, 8.518, 24.586], [1.907, 8.948, 17.174], [3.864, 8.478, 22.628], [9.032, 4.884, 21.069], [0.286, 5.668, 20.333], [1.314, 7.383, 19.668], [0.583, 0.436, 19.303], [0.715, 7.336, 17.518], [4.171, 0.742, 19.117], [7.368, 8.472, 22.63], [3.863, 5.75, 22.831], [2.417, 1.121, 17.057], [3.867, 0.504, 22.824], [5.614, 4.638, 23.122], [2.116, 3.263, 24.592], [9.361, 7.366, 20.739], [5.824, 2.57, 20.445], [4.136, 4.812, 15.902], [0.362, 7.225, 24.214], [7.447, 5.561, 19.137], [4.704, 5.329, 13.969], [9.112, 0.817, 24.638], [7.033, 3.374, 18.045], [7.366, 5.75, 22.83], [2.111, 4.636, 23.12], [3.866, 3.226, 22.634], [6.985, 8.568, 17.542], [5.141, 1.851, 17.034], [10.135, 7.646, 15.752], [8.171, 5.172, 10.159], [1.618, 8.779, 14.408], [3.141, 10.184, 15.171], [4.886, 6.079, 18.224], [1.341, 3.077, 16.554], [8.832, 2.327, 20.044], [8.685, 10.017, 17.187], [9.697, 2.944, 17.09], [7.019, 6.529, 16.93], [8.056, 5.223, 14.075], [10.08, 5.712, 18.374], [5.09, 1.354, 14.708], [6.222, 3.76, 14.01], [6.207, 6.428, 14.624], [3.705, 7.017, 20.508]]}, "structure_after_r2SCAN": {"cell_angstrom": [10.5, 10.5, 30.0], "elements": "O O O O O Si Si O Si Si Si Si O O O O O O Si O O O Si O Si Si O Si Si O O O O O O Si O O O O Si O O O O Si Si Si O O O Si Si Si O O O O O O O Si O O O Si O O Si Si O O Hf Hf O Hf Hf O Hf O O O O O Hf O O O O Hf O O Hf Hf Hf Hf Hf O Hf O O Hf Hf O O O O O O O O Hf O O Hf O Hf O O O O O Hf O O Hf O O O O O Hf O O O O Hf O Hf O O O Hf O O Pb O Pb O Th O Pb O Pb O Pb Pb O O O O Th", "tags": "111000101010110100111100010011000101110011101011010100111101110001110000212121122211121111122121111122212111222222222221211111122122211121121222111111111111111111", "positions_angstrom": [[7.368, 0.785, 9.96], [1.243, 7.957, 9.783], [9.82, 9.099, 13.29], [3.056, 2.138, 5.475], [9.836, 2.84, 7.768], [6.588, 8.017, 8.725], [0.308, 8.202, 14.284], [6.633, 6.939, 7.52], [2.799, 8.258, 9.534], [5.746, 5.693, 7.032], [5.413, 2.598, 13.505], [9.728, 3.36, 6.214], [9.159, 9.637, 10.737], [2.064, 1.962, 14.417], [7.892, 8.933, 8.57], [3.981, 9.909, 13.16], [4.562, 0.267, 6.642], [6.863, 2.815, 7.708], [6.248, 7.002, 11.704], [2.098, 2.243, 11.786], [6.239, 1.902, 12.284], [6.544, 7.101, 10.054], [1.737, 2.535, 6.309], [1.404, 1.349, 7.385], [3.181, 6.99, 6.888], [0.577, 6.519, 10.082], [0.522, 5.616, 8.717], [4.098, 9.515, 7.509], [10.084, 10.015, 12.002], [5.959, 8.543, 12.097], [2.936, 9.624, 8.661], [5.341, 8.984, 8.398], [10.031, 4.957, 6.339], [1.151, 10.172, 11.438], [1.696, 6.51, 6.487], [0.911, 1.295, 11.314], [3.651, 8.393, 10.888], [2.958, 6.356, 13.544], [3.284, 7.019, 8.523], [5.412, 4.876, 8.394], [4.581, 9.394, 11.795], [0.543, 1.803, 9.839], [5.559, 2.684, 9.991], [1.871, 3.975, 7.077], [3.963, 3.424, 13.135], [6.883, 3.196, 6.113], [1.596, 5.857, 12.903], [2.369, 2.955, 13.209], [3.531, 8.483, 6.386], [1.428, 4.274, 13.361], [0.426, 2.668, 5.353], [3.835, 5.753, 17.38], [5.512, 3.273, 8.508], [0.095, 1.511, 8.34], [9.562, 6.712, 10.489], [7.634, 6.26, 12.165], [1.452, 5.825, 11.276], [0.375, 6.73, 13.544], [6.562, 4.777, 5.984], [4.031, 4.497, 18.462], [10.021, 1.179, 12.224], [8.472, 10.211, 9.388], [9.449, 0.382, 8.243], [4.343, 6.039, 6.308], [8.344, 2.953, 5.505], [6.058, 1.335, 10.766], [4.969, 0.156, 10.813], [5.096, 5.963, 12.013], [0.892, 5.282, 7.179], [4.426, 1.811, 6.266], [4.299, 2.592, 7.689], [5.72, 2.302, 5.418], [7.485, 2.657, 24.166], [0.492, 2.583, 20.564], [2.232, 1.513, 24.585], [0.21, 9.641, 20.29], [3.984, 2.664, 24.166], [6.129, 8.48, 20.086], [5.702, 10.039, 18.707], [2.229, 6.767, 24.593], [0.482, 3.917, 22.587], [9.232, 9.207, 24.535], [5.737, 5.969, 20.968], [2.285, 5.942, 21.024], [4.308, 2.2, 20.857], [5.737, 1.513, 24.589], [9.205, 10.95, 20.994], [7.247, 0.946, 18.814], [4.718, 10.485, 16.951], [7.53, 1.737, 20.572], [10.034, 9.276, 18.382], [0.48, 6.442, 22.779], [3.98, 7.917, 24.163], [2.551, 10.926, 18.546], [9.233, 10.575, 23.056], [5.932, 4.921, 19.172], [7.615, 7.279, 20.746], [3.823, 9.322, 19.158], [9.118, 4.48, 18.543], [0.543, 4.293, 19.607], [9.23, 6.765, 24.596], [0.482, 2.66, 24.166], [5.734, 10.578, 23.06], [5.735, 11.109, 21.029], [5.732, 6.769, 24.592], [2.08, 10.342, 20.935], [2.419, 2.635, 20.776], [2.458, 6.582, 17.472], [7.485, 1.192, 22.768], [5.732, 3.955, 24.54], [9.233, 3.952, 24.548], [2.231, 10.581, 23.057], [2.229, 9.208, 24.529], [0.481, 9.168, 22.576], [7.483, 7.914, 24.165], [0.481, 1.195, 22.77], [9.232, 5.324, 23.074], [7.492, 3.915, 22.587], [5.728, 9.209, 24.535], [1.988, 9.569, 17.166], [3.983, 9.169, 22.577], [9.126, 5.551, 21.021], [0.401, 6.294, 20.305], [1.428, 8.012, 19.649], [0.68, 1.078, 19.204], [0.829, 7.912, 17.496], [4.312, 1.378, 19.076], [7.487, 9.164, 22.579], [3.981, 6.441, 22.78], [2.617, 1.745, 17.027], [3.986, 1.195, 22.773], [5.732, 5.329, 23.071], [2.234, 3.954, 24.54], [9.466, 8.028, 20.709], [5.967, 3.228, 20.406], [4.094, 5.131, 15.913], [0.48, 7.916, 24.162], [7.592, 6.231, 19.055], [4.726, 5.52, 13.97], [9.231, 1.508, 24.586], [7.181, 4.001, 17.984], [7.484, 6.441, 22.779], [2.229, 5.328, 23.069], [3.984, 3.917, 22.584], [7.108, 9.21, 17.485], [5.042, 2.407, 16.926], [10.183, 7.942, 15.773], [8.17, 5.186, 10.222], [1.678, 8.98, 14.447], [3.177, 10.489, 15.169], [5.106, 6.639, 18.006], [1.441, 3.604, 16.374], [8.95, 2.971, 19.992], [8.807, 10.712, 17.205], [9.845, 3.53, 17.051], [7.275, 7.176, 16.848], [8.046, 5.364, 14.16], [10.213, 6.332, 18.349], [5.024, 1.586, 14.667], [6.205, 3.927, 13.999], [6.22, 6.617, 14.608], [3.823, 7.633, 20.452]]}, "run_times": ["melt and quench of 2 cells with the learned potential PET-MAD, 64 runs (162 atoms): 2,107 to 6,017 s each on 4 vCPUs (AMD EPYC, Intel Xeon).", "r²SCAN relaxation, 128 runs (162 atoms): 150 to 1,161 s each on 16 vCPUs (AMD EPYC, Intel Xeon).", "HSE06 single point, 4 runs (162 atoms): 513 to 1,019 s each on 16 vCPUs (AMD EPYC, Intel Xeon)."]}